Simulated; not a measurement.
{"formula": "Nb2Zn3Ga3", "space_group": "Pmmm", "property": "electric field gradients and quadrupole couplings", "method": {"name": "r²SCAN", "program": "dft", "known_error": "In our tests on 74 crystals, 83 quadrupole couplings of various elements lay typically 10% from the measured ones, and within 25% four times in five, though small ones can be far off."}, "notes": ["The gradients are for atoms at rest. Vzz is the tensor's principal value of largest size. A coupling is the size of eQVzz/h, for the isotope's tabulated quadrupole moment Q (Stone, IAEA, INDC(NDS)-0833, 2021). A site's number counts its element's sites in the structure's order."], "caution": "Some of these results are doubtful; see the notes after them.", "values": {"sites": {"Nb": {"Vzz_1e21_V_per_m2": -1.23, "asymmetry": 0.69, "isotope": "93Nb", "quadrupole_coupling_size_MHz": 9.51, "highest_NQR_line_MHz": 1.52}, "Zn1": {"Vzz_1e21_V_per_m2": 4.45, "asymmetry": 0.39, "isotope": "67Zn", "quadrupole_coupling_size_MHz": 13.1, "highest_NQR_line_MHz": 3.83}, "Zn2": {"Vzz_1e21_V_per_m2": 4.74, "asymmetry": 0.38, "isotope": "67Zn", "quadrupole_coupling_size_MHz": 14.0, "highest_NQR_line_MHz": 4.09}, "Zn3": {"Vzz_1e21_V_per_m2": 5.79, "asymmetry": 0.09, "isotope": "67Zn", "quadrupole_coupling_size_MHz": 17.1, "highest_NQR_line_MHz": 5.12}, "Ga1": {"Vzz_1e21_V_per_m2": 9.52, "asymmetry": 0.38, "Vzz_axis": "along b", "isotope": "69Ga", "quadrupole_coupling_size_MHz": 39.4, "highest_NQR_line_MHz": 20.2}, "Ga2": {"Vzz_1e21_V_per_m2": 8.5, "asymmetry": 0.15, "Vzz_axis": "along c", "isotope": "69Ga", "quadrupole_coupling_size_MHz": 35.2, "highest_NQR_line_MHz": 17.7}}}, "structure": {"cell": {"a": 3.873, "b": 3.928, "c": 7.949}, "sites": [["Nb", "2q", 0, 0, 0.2552], ["Zn", "1b", 0.5, 0, 0], ["Zn", "1e", 0, 0.5, 0], ["Zn", "1g", 0, 0.5, 0.5], ["Ga", "1d", 0.5, 0, 0.5], ["Ga", "2t", 0.5, 0.5, 0.2403]], "relaxed_in": "r²SCAN", "starting_structure": "a calculated one from the Alexandria database"}, "ground_state": {"method": "r²SCAN", "program": "dft", "energy_above_hull_meV_per_atom": 31, "magnetic_order": "none"}, "notes_on_the_results": {"notes": ["By Löwdin's projections, Ga1's p orbital along the axis of Vzz holds 0.71 electrons, and the two across it 0.87 each on average; Ga2's p orbital along the axis of Vzz holds 0.84 electrons, and the two across it 0.92 each on average. These counts move charge from anions to cations, so they compare only between sites with like neighbours, and to about 0.03 electron. In our tests an imbalance of under 0.2 electron followed the gradient poorly.", "At Nb, Zn1, Zn2 and Zn3, a coarser mesh of k-points may change the gradient by up to a quarter, or by 0.04 × 10²¹ V/m² where it is small."]}, "run_times": {"this_property": ["r²SCAN single point with electric field gradients, 2 runs (8 atoms): 9 s (1,568 k-points) and 23 s (3,150 k-points) on 16 vCPUs (AMD EPYC).", "r²SCAN single point (8 atoms, 770 k-points): 33 s on 4 vCPUs (AMD EPYC).", "Together these used 11 vCPU-minutes."]}}